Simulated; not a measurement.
{"material": "amorphous SiO₂/largely crystalline HfO₂ with an oxide layer of 50% Ac and 50% Tl, at 3.6×10¹⁴ cations/cm²", "family": "thinner and thicker dipole layers between amorphous silica and largely crystalline hafnia", "design": {"dopant": "Ac", "codopant": "Tl", "share": 50, "cations": 4}, "added_cations_1e14_per_cm2": {"Ac": 1.81, "Tl": 1.81}, "method": "Learned potentials made this structure. NEP89 quenched the two films, and PET-MAD relaxed them, and then, with every mass set to 25 u, melted the middle of the stack at 5000 K, held it at 3200 K for 4.5 ps, cooled it to 1400 K in 9 ps and then to 100 K, and relaxed it. r²SCAN at 500 eV (PAW, Γ point, dipole correction) then relaxed it for up to 12 steps, towards 0.12 eV/Å. Atoms tagged 0 stayed where the potentials put them, and those tagged 2 moved as one body. The undoped stacks' and crystalline oxides' values were calculated beforehand in the DFT code, with the same PAW files. A threshold shift is the vacuum step of a blank, which is the same stack with a layer of HfO₂, less this stack's. The blank's layer has as many cations as this one. What HSE06 adds to the blank is taken from a blank with eight. No cell was tested for whether bonds still join the silica to the hafnia.", "check_against_measurements": "At this dose the method failed its check. With La, Al and Y, mean shifts from the blank were 0.165 V off, where predicting no shift gives 0.166, though the three came out in the measured order. From the stack with no layer, which wasn't the check's zero, they were 0.05 V off. The measured values were interpolated or scaled from other doses, and the other elements and quantities are unchecked at this one. No measured shift was compared for Ac. No measured shift was compared for Tl.", "limits": "There is no silicon channel, gate metal or fixed charge, and the layer was put at the interface by hand. The potentials have no explicit long-range electrostatics. PET-MAD's energies favour large dipoles more than r²SCAN's do, so it probably exaggerates differences between layers. The slab's free faces can set its gap. The melt's height is fixed by an assumed volume for each oxide, which the added thickness mostly repeats.", "note": "This is one small glass. Its step scatters from glass to glass by 0.6 to 1.2 V, depending on the layer, so only the mean of many is a prediction. A state's shares are as the DFT code divides it among the atoms, and another division would give other shares.", "zero_of_the_shifts": "The blank only adds HfO₂ to HfO₂, which should shift nothing, yet its vacuum step lies 0.21 ± 0.05 V from that of the stack with no layer, for an unknown cause. So the zero of these shifts is unsure by about that much, and those from the blank were mostly more negative than the measured ones.", "threshold_shift_of_all_cells_V": {"mean": -0.551, "standard_error": 0.073, "cells": 127, "mean_from_the_stack_with_no_layer": -0.332}, "r2SCAN": {"vacuum_step_hafnia_less_silica_eV": -2.135, "slab_gap_eV": 3.525, "highest_filled_state_shares": {"Si": 0.02, "O": 0.66, "Hf": 0.02, "Tl": 0.28, "Ac": 0.02}, "lowest_empty_state_shares": {"Si": 0.0, "O": 0.4, "Hf": 0.6, "Tl": 0.0, "Ac": 0.0}, "threshold_shift_V": 0.733, "largest_force_left_eV_per_angstrom": 0.097, "dopants": {"Ac": {"effective_coordination_number": 6.45, "oxygen_bond_angstrom": 2.538, "share_of_its_oxygens_on_Si": 0.79, "share_of_its_oxygens_on_Hf": 0.5}, "Tl": {"effective_coordination_number": 5.04, "oxygen_bond_angstrom": 2.678, "share_of_its_oxygens_on_Si": 0.75, "share_of_its_oxygens_on_Hf": 0.58}}, "Si_O_Si_bridges": 41, "oxygens_on_one_Si": 15, "O_O_bonds": 0}, "structure_from_the_learned_potentials": {"cell_angstrom": [10.5, 10.5, 28.0], "elements": "Si O O Si Si Si Si O O Si Si O Si O O O O O O Si O O Si O O O O Si O Si O Si O O O O O O Si O O O Si O Si O Si Si O Si O Si Si O O Si O O O O O O O Si O Si O O O O O O O O O Hf Hf Hf O O O Hf O Hf O Hf O Hf Hf Hf O O O Hf O O Hf Hf O O Hf Hf O O O Hf O O Hf O O Hf O O O O O Hf Hf O O Hf O O Hf O O Hf Hf O O O O O O O O O O O Hf O O O Tl O O O Ac O Ac Tl", "tags": "00011000001101010111011001100101111101110100111110001101111001001010101012121222221222212211211211212121112211121121212211221222211121121121112211111111", "positions_angstrom": [[0.76, 0.581, 6.016], [4.452, 4.374, 8.182], [8.65, 3.185, 6.905], [7.561, 4.89, 12.45], [9.673, 3.68, 10.595], [4.683, 7.5, 6.716], [5.706, 1.906, 6.109], [0.191, 9.733, 6.723], [2.17, 0.05, 5.364], [8.631, 1.666, 6.316], [6.37, 7.227, 10.698], [4.77, 7.041, 10.472], [9.533, 9.768, 7.865], [2.805, 7.138, 16.635], [4.379, 6.017, 6.103], [0.122, 4.304, 11.835], [1.183, 1.844, 6.941], [1.507, 0.296, 10.782], [8.162, 3.852, 11.29], [6.237, 5.255, 17.796], [5.341, 3.475, 5.844], [5.571, 10.083, 9.488], [3.697, 7.016, 15.242], [3.704, 10.429, 7.619], [3.813, 7.754, 8.071], [3.766, 2.007, 12.622], [9.477, 0.129, 11.837], [9.352, 4.511, 7.509], [2.787, 3.875, 6.205], [1.444, 8.357, 13.979], [4.206, 8.718, 5.725], [10.107, 4.294, 13.504], [10.117, 10.044, 9.328], [7.116, 2.596, 18.197], [5.868, 1.842, 15.119], [8.81, 5.312, 13.406], [7.197, 1.58, 5.566], [6.003, 10.269, 12.872], [3.301, 4.253, 9.304], [6.631, 8.728, 11.167], [8.646, 0.603, 7.558], [6.833, 6.174, 11.837], [1.56, 3.396, 7.153], [2.054, 3.38, 8.698], [3.448, 7.232, 9.565], [1.687, 9.236, 15.322], [2.441, 9.572, 11.229], [4.344, 2.133, 11.119], [2.405, 8.271, 10.26], [7.62, 7.162, 7.864], [9.89, 1.242, 5.323], [4.726, 0.668, 8.649], [5.665, 10.107, 11.199], [4.051, 3.712, 10.652], [8.622, 8.436, 7.861], [10.378, 0.522, 10.606], [7.169, 6.8, 9.362], [3.779, 1.455, 9.722], [5.851, 1.435, 11.127], [9.582, 4.357, 9.105], [0.354, 4.46, 6.874], [9.624, 2.802, 13.777], [4.675, 0.869, 5.389], [4.265, 4.461, 6.558], [10.073, 2.132, 10.326], [3.661, 10.243, 5.994], [2.734, 5.761, 9.598], [8.454, 5.859, 7.28], [4.01, 9.886, 11.527], [5.608, 1.663, 7.726], [0.689, 4.746, 14.667], [6.298, 7.531, 6.977], [10.42, 7.914, 13.902], [6.593, 1.502, 22.675], [7.206, 10.477, 17.432], [5.155, 1.501, 21.149], [5.848, 1.539, 17.152], [10.411, 4.996, 21.145], [6.267, 10.25, 20.862], [9.038, 4.995, 22.613], [3.742, 6.756, 20.67], [10.405, 1.5, 21.146], [9.64, 3.731, 16.76], [5.153, 8.502, 21.155], [3.74, 10.254, 20.667], [7.74, 10.249, 22.247], [9.0, 3.241, 20.662], [3.576, 10.142, 18.593], [7.743, 6.749, 22.247], [7.744, 3.246, 22.245], [4.512, 1.519, 18.892], [1.95, 9.299, 12.763], [3.782, 8.506, 22.627], [5.385, 3.874, 15.008], [6.545, 4.567, 16.369], [8.993, 6.751, 20.662], [9.052, 8.836, 15.081], [8.88, 10.092, 18.502], [1.341, 8.501, 22.674], [10.194, 4.976, 19.008], [2.49, 6.751, 22.252], [3.332, 3.372, 18.413], [6.276, 3.249, 20.854], [9.739, 1.45, 18.895], [1.91, 10.485, 17.677], [6.177, 8.63, 17.032], [1.027, 3.248, 20.854], [6.599, 4.997, 22.675], [0.756, 4.791, 16.784], [4.724, 10.273, 16.864], [7.516, 7.906, 15.777], [2.492, 3.248, 22.248], [4.194, 5.485, 15.013], [2.449, 8.325, 18.851], [1.02, 6.75, 20.861], [4.971, 8.597, 18.949], [1.018, 10.252, 20.861], [3.684, 6.783, 18.541], [2.488, 10.252, 22.251], [9.034, 8.501, 22.617], [4.787, 8.205, 15.28], [9.142, 6.784, 18.565], [3.783, 1.501, 22.623], [3.749, 3.247, 20.666], [8.901, 3.291, 18.53], [6.268, 6.752, 20.863], [1.347, 4.998, 22.674], [10.404, 8.501, 21.147], [5.16, 4.998, 21.15], [0.005, 6.785, 17.027], [9.869, 9.566, 16.789], [7.744, 8.249, 18.456], [8.99, 10.251, 20.66], [5.04, 4.809, 18.893], [2.458, 5.22, 18.39], [6.594, 8.5, 22.677], [1.719, 3.092, 17.356], [2.597, 7.194, 14.029], [1.341, 1.504, 22.676], [6.493, 4.025, 13.328], [1.203, 8.634, 17.258], [4.391, 3.077, 16.753], [3.787, 5.0, 22.619], [9.034, 1.496, 22.62], [2.728, 4.895, 12.625], [5.501, 6.675, 17.436], [10.262, 8.536, 19.041], [8.44, 0.022, 14.616], [4.156, 0.061, 14.166], [7.668, 5.313, 18.534], [7.837, 1.428, 12.922], [0.536, 1.519, 15.498]]}, "structure_after_r2SCAN": {"cell_angstrom": [10.5, 10.5, 28.0], "elements": "Si O O Si Si Si Si O O Si Si O Si O O O O O O Si O O Si O O O O Si O Si O Si O O O O O O Si O O O Si O Si O Si Si O Si O Si Si O O Si O O O O O O O Si O Si O O O O O O O O O Hf Hf Hf O O O Hf O Hf O Hf O Hf Hf Hf O O O Hf O O Hf Hf O O Hf Hf O O O Hf O O Hf O O Hf O O O O O Hf Hf O O Hf O O Hf O O Hf Hf O O O O O O O O O O O Hf O O O Tl O O O Ac O Ac Tl", "tags": "00011000001101010111011001100101111101110100111110001101111001001010101012121222221222212211211211212121112211121121212211221222211121121121112211111111", "positions_angstrom": [[0.76, 0.581, 6.016], [4.452, 4.374, 8.182], [8.65, 3.185, 6.905], [7.427, 4.772, 12.395], [9.573, 3.64, 10.556], [4.683, 7.5, 6.716], [5.706, 1.906, 6.109], [0.191, 9.733, 6.723], [2.17, 0.05, 5.364], [8.631, 1.666, 6.316], [6.336, 7.156, 10.662], [4.726, 7.022, 10.467], [9.533, 9.768, 7.865], [2.654, 6.723, 16.329], [4.379, 6.017, 6.103], [-0.028, 4.371, 11.747], [1.183, 1.844, 6.941], [1.491, 0.329, 10.783], [8.051, 3.783, 11.211], [6.054, 4.778, 17.41], [5.341, 3.475, 5.844], [5.574, 10.056, 9.439], [3.512, 6.612, 14.922], [3.704, 10.429, 7.619], [3.813, 7.754, 8.071], [3.983, 2.15, 12.706], [9.476, 0.012, 11.84], [9.352, 4.511, 7.509], [2.787, 3.875, 6.205], [1.322, 8.096, 13.687], [4.206, 8.718, 5.725], [10.008, 4.214, 13.395], [10.129, 10.03, 9.321], [6.955, 2.211, 17.947], [5.826, 1.446, 14.898], [8.642, 5.13, 13.42], [7.197, 1.58, 5.566], [5.997, 10.127, 12.789], [3.311, 4.24, 9.296], [6.644, 8.661, 11.062], [8.646, 0.603, 7.558], [6.758, 6.106, 11.821], [1.56, 3.396, 7.153], [2.054, 3.38, 8.698], [3.422, 7.209, 9.537], [1.507, 8.837, 15.106], [2.41, 9.559, 11.121], [4.444, 2.152, 11.118], [2.356, 8.269, 10.156], [7.62, 7.162, 7.864], [9.89, 1.242, 5.323], [4.726, 0.668, 8.649], [5.671, 10.029, 11.133], [4.133, 3.709, 10.614], [8.622, 8.436, 7.861], [10.345, 0.489, 10.616], [7.143, 6.724, 9.336], [3.802, 1.452, 9.756], [5.89, 1.37, 11.086], [9.582, 4.357, 9.105], [0.354, 4.46, 6.874], [9.688, 2.671, 13.54], [4.675, 0.869, 5.389], [4.265, 4.461, 6.558], [9.995, 2.091, 10.345], [3.661, 10.243, 5.994], [2.711, 5.739, 9.574], [8.454, 5.859, 7.28], [3.979, 9.872, 11.44], [5.608, 1.663, 7.726], [0.607, 4.624, 14.536], [6.298, 7.531, 6.977], [10.293, 7.722, 13.48], [6.4, 1.034, 22.364], [7.017, 10.089, 17.228], [4.962, 1.032, 20.838], [5.709, 1.174, 16.893], [10.218, 4.528, 20.834], [6.075, 9.781, 20.551], [8.845, 4.527, 22.302], [3.549, 6.288, 20.358], [10.212, 1.032, 20.835], [9.484, 3.307, 16.434], [4.96, 8.034, 20.843], [3.547, 9.786, 20.355], [7.548, 9.781, 21.936], [8.807, 2.772, 20.35], [3.427, 9.683, 18.288], [7.55, 6.28, 21.936], [7.551, 2.777, 21.934], [4.366, 1.069, 18.624], [1.929, 9.176, 12.636], [3.589, 8.038, 22.316], [5.005, 3.343, 14.566], [6.182, 3.999, 16.027], [8.801, 6.282, 20.351], [8.968, 8.742, 14.658], [8.724, 9.65, 18.168], [1.148, 8.033, 22.363], [10.031, 4.505, 18.714], [2.298, 6.282, 21.94], [3.128, 2.886, 18.104], [6.084, 2.781, 20.542], [9.577, 0.98, 18.597], [1.733, 10.025, 17.465], [6.032, 8.226, 16.667], [0.834, 2.78, 20.543], [6.406, 4.528, 22.363], [0.609, 4.368, 16.605], [4.591, 9.856, 16.578], [7.29, 7.976, 15.204], [2.3, 2.78, 21.937], [3.961, 5.075, 14.686], [2.312, 7.847, 18.559], [0.827, 6.282, 20.55], [4.815, 8.124, 18.656], [0.825, 9.783, 20.549], [3.569, 6.334, 18.198], [2.296, 9.783, 21.94], [8.841, 8.032, 22.306], [4.61, 7.788, 14.976], [8.962, 6.327, 18.262], [3.591, 1.033, 22.312], [3.556, 2.779, 20.354], [8.774, 2.822, 18.19], [6.076, 6.283, 20.552], [1.154, 4.53, 22.363], [10.212, 8.033, 20.836], [4.967, 4.53, 20.839], [-0.135, 6.334, 16.806], [9.696, 9.041, 16.507], [7.597, 7.762, 17.999], [8.797, 9.783, 20.349], [4.88, 4.385, 18.562], [2.33, 4.77, 18.036], [6.401, 8.031, 22.366], [1.449, 2.601, 17.23], [2.451, 6.912, 13.691], [1.148, 1.036, 22.364], [6.346, 3.829, 13.154], [1.036, 8.172, 16.995], [4.064, 2.522, 16.391], [3.594, 4.531, 22.308], [8.841, 1.027, 22.308], [2.462, 4.67, 12.401], [5.389, 6.245, 17.067], [10.078, 8.08, 18.764], [8.788, 0.097, 14.588], [4.068, -0.332, 14.039], [7.513, 4.864, 18.097], [7.768, 1.384, 12.892], [0.589, 1.208, 14.877]]}, "run_times": ["melt and quench of 2 cells with the learned potential PET-MAD, 64 runs (152 atoms): 2,760 to 8,044 s each on 4 vCPUs (AMD EPYC).", "r²SCAN relaxation, 127 runs (152 atoms): 263 to 1,882 s each on 16 vCPUs (AMD EPYC, Intel Xeon).", "HSE06 single point, 4 runs (152 atoms): 665 to 1,235 s each on 16 vCPUs (AMD EPYC, Intel Xeon)."]}